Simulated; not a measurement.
{"formula": "SrMg2RhZn", "space_group": "P4/mmm", "property": "plasma frequency and Fermi velocity", "method": {"name": "r²SCAN", "program": "The DFT code and BoltzTraP2 26.3.1", "known_error": "In our tests on 28 metals, its plasma frequencies missed the measured ones by 13% in the median and were mostly too high, most of all in the magnets Fe and FeSn, at 1.7 and 2.6 times the measured."}, "notes": ["BoltzTraP2 interpolated the bands from 168 irreducible k-points. The sums over the Fermi surface are at 300 K, without spin–orbit coupling. The plasma frequency is Drude's, unscreened. All electrons are taken to have one mean free path λ, which isn't calculated. Correlations that make electrons heavier are left out."], "structure": {"cell": {"a": 4.95, "c": 4.936}, "sites": [["Sr", "1a", 0, 0, 0], ["Mg", "2e", 0, 0.5, 0.5], ["Rh", "1d", 0.5, 0.5, 0.5], ["Zn", "1c", 0.5, 0.5, 0]], "relaxed_in": "r²SCAN", "starting_structure": "a calculated one from the Alexandria database"}, "values": {"plasma_frequency_eV": 4.62, "rms_fermi_velocity_1e5_m_per_s": 6.57, "resistivity_times_mean_free_path_1e-16_ohm_m2": 17.6, "lowest_plasma_frequency_eV": 4.56, "highest_plasma_frequency_eV": 4.64, "resistivity_times_mean_free_path_along_best_axis_1e-16_ohm_m2": 15.8, "resistivity_times_mean_free_path_along_worst_axis_1e-16_ohm_m2": 18.6}, "ground_state": {"method": "r²SCAN", "program": "dft", "energy_above_hull_meV_per_atom": 74, "magnetic_order": "none"}, "notes_on_the_results": {"notes": ["The plasma frequency is 4.64 eV in the ab plane and 4.56 along c, with a root mean square of 4.62. On their own k-mesh, these sums have 0.46 states per eV and atom at the Fermi level.", "The resistivity times λ is 18.6 × 10⁻¹⁶ Ω m² in the ab plane and 15.8 along c, with a harmonic mean of 17.6."]}, "run_times": {"this_property": ["r²SCAN single point with band energies, 3 runs (5 atoms, 360 k-points): from 14 s (bands at 70 k-points) to 21 s (bands at 320 k-points) on 4 vCPUs (Intel Xeon), summing to 51 s.", "BoltzTraP2, band interpolation and Boltzmann transport, 2 runs (5 atoms, 4 bands): 11 s (168 irreducible k-points) and 12 s (70 irreducible k-points) on 4 vCPUs (AMD EPYC).", "Together these used 4.9 vCPU-minutes."]}}